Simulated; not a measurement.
{"what": "The passage of one Ir atom through monolayer 1H-MoTe₂ with no defect.", "series": ["Metals through monolayer 1H-MoTe₂ with no defect (the metal changes)", "Ir through openings in monolayer 1H-MoTe₂ (the opening changes)", "Ir through sheets with no defect (the sheet changes)"], "method": "Plane-wave PAW DFT in our DFT code, with a smooth cutoff about 570 eV, Gaussian smearing of 0.01 eV, a dipole correction and a search for lower electronic states at each minimum and top. Structures, and every value that names no other method, are from r²SCAN+rVV10 on Γ alone, at its own lattice constant. The values of HSE06+rVV10, rev-vdW-DF2, RPBE are single points at those structures, and not their own minima or saddles. HSE06's rVV10 has our DFT code's own fitted damping. RPBE has no dispersion. Each value under energies includes the change that r²SCAN+rVV10 gave on a Γ-centred 3×3 k-mesh. The periodic cell is neutral, with one guest, and the sheet free-standing, with no substrate, metal film or field. Energies are static, with no zero-point or thermal terms, and with collinear spin and no spin–orbit coupling.", "search": "The learned potential PET-MAD-S 1.6 proposed the structures: it dropped the atom on up to ten spots of each face (or of one, where they're alike) and put it at 16 random places in the sheet, all within 2.6 Å of the cell's middle, and relaxed 6 ways through, of which 1 had its minima relaxed in DFT. The minima and tops given here were then relaxed in r²SCAN+rVV10, with every atom free and the cell fixed, the tops by a climbing elastic band. The atom was also dropped on any of the usual sites that those lacked in r²SCAN+rVV10 itself. The path is the lowest over all those hops, which may be joined through copies by symmetry. Hops that looked far lower than the highest weren't climbed. No path was tried on which the atom stays behind in place of one of the sheet's, so a lower route may exist.", "lab_check": "The barriers are unchecked, as we found no measured one for a metal's passage through a known opening. Against related measurements, mostly on supported sheets or bulk crystals, r²SCAN+rVV10 missed two of our marks. Taking a top under the free atom's energy plus 0.3 eV as passable, it gave 4 of 5 reported outcomes (3 of them inferred with DFT's help), but not the only one that was blocked, Au at bilayer silica. For K on graphene it gave a binding 46% (0.46 eV) stronger, and a height just over 7% lower, than those on graphite, against marks of 25% and 7%. It met our marks on 6 bond lengths in graphene's holes (1.2% off on average; 4 are EXAFS fits of N-doped carbon powders) and on adatoms' sites and magnetism (5 of 6 right, but not Co's site).", "known_errors": "The search can miss a lower path or minimum. A second one, with other random starts and twice the effort, moved 5 of 58 random cases' barriers by over 0.1 eV: one down by 0.4 eV (53%), and four up by 8 to 14%. Another learned potential led DFT to a barrier over 0.1 eV lower in 2 of 27 (by 4 to 5%), and to such a deeper minimum in 1 of 28 (by 7% of its binding). Cells about twice as large moved 10 barriers by 0.05 eV on average (1.5% of their mean, but 45% of the smallest), and their binding energies by up to 7%, though the cases that depend most on the k-mesh weren't among them. In 4 cases VASP, on the same structures, differed by up to 0.02 eV in the barrier (at most 8%) and up to 0.13 eV in the binding energy (29% of that one).", "definitions": "A minimum counts if the guest has pulled none of the sheet's atoms from its place, or else only where no other was found. A landing is the lowest such one that an atom dropped from that side relaxed into, which can lie within the sheet, or at which the proposed paths stopped at over 2.3 Å from the middle on that side, if the way from there has the same top. A barrier is the path's top over that landing, so it leaves out the energy to get away again afterwards. The binding energy is the free atom's and the empty sheet's, less that of the deepest minimum that counts, which needn't lie on the path. A height is over the sheet's middle plane, as that lies about the atom. The solid metal is fcc Ir.", "empty_sheet": {"cell": "Mo21Te42", "unstrained_lattice_constant_A": 3.54, "faces_are_alike": true, "widest_straight_channel_radius_to_the_nuclei_A": 2.04, "cell_moment_muB": {"r²SCAN+rVV10": 0.0, "HSE06+rVV10": 0.0, "rev-vdW-DF2": 0.0, "RPBE": 0.0}, "highest_filled_and_lowest_empty_level_from_the_upper_vacuum_eV": {"r²SCAN+rVV10": [-5.07, -3.9], "HSE06+rVV10": [-5.31, -3.77]}}, "free_atom_moment_muB": {"r²SCAN+rVV10": 3.0, "HSE06+rVV10": 3.0, "rev-vdW-DF2": 3.0, "RPBE": 3.0}, "outcome": "A trap lies on the path, out of which the atom has to climb about 2.4 eV in r²SCAN+rVV10, more than the barrier from above. In its deepest minimum the guest has opened a bond of the sheet, and pushed one Mo 1.6 Å from its site. That minimum still counts, as each atom keeps at least half of its bonds.", "energies": {"barrier_from_above_eV": {"r²SCAN+rVV10": 0.31, "HSE06+rVV10": 0.43, "rev-vdW-DF2": 0.29, "RPBE": 0.36}, "binding_energy_eV": {"r²SCAN+rVV10": 5.4, "HSE06+rVV10": 5.77, "rev-vdW-DF2": 5.51, "RPBE": 4.19}, "top_over_the_free_atom_eV": {"r²SCAN+rVV10": -3.13, "HSE06+rVV10": -2.94, "rev-vdW-DF2": -3.37, "RPBE": -2.36}, "top_over_the_deepest_minimum_eV": {"r²SCAN+rVV10": 2.27, "HSE06+rVV10": 2.83, "rev-vdW-DF2": 2.13, "RPBE": 1.83}, "deepest_minimum_over_the_solid_metal_eV": {"r²SCAN+rVV10": 2.18}, "top_over_the_solid_metal_eV": {"r²SCAN+rVV10": 4.45}}, "agreement": {"barrier_from_above": "The 4 functionals span 0.14 eV (45% of r²SCAN+rVV10's value), and agree on the sign.", "binding_energy": "The 4 functionals span 1.58 eV (29% of r²SCAN+rVV10's value), and agree on the sign.", "top_over_the_free_atom": "The 4 functionals span 1.01 eV (32% of r²SCAN+rVV10's value), and agree on the sign."}, "landing_from_above": {"height_A": 2.79, "nearest_neighbours_A": {"Te": [2.48, 2.48, 2.48], "Mo": [2.79]}, "guest_hirshfeld_moment_muB": 0.47, "guest_bader_charge_e": -0.51, "largest_move_of_a_sheet_atom_A": 0.28, "cell_moment_muB": {"r²SCAN+rVV10": 1.0, "HSE06+rVV10": 1.0, "rev-vdW-DF2": 1.0, "RPBE": 1.0}, "highest_filled_and_lowest_empty_level_from_the_upper_vacuum_eV": {"r²SCAN+rVV10": [-4.81, -4.5], "HSE06+rVV10": [-5.09, -4.23]}}, "deepest_minimum": {"height_A": -0.0, "nearest_neighbours_A": {"Mo": [2.48, 2.75, 2.83], "Te": [2.59, 2.59, 2.69, 2.69]}, "guest_hirshfeld_moment_muB": 0.06, "guest_bader_charge_e": -0.58, "sheet_bonds_opened": ["Mo–Te from 2.72 to 4.13 Å", "Mo–Te from 2.72 to 4.13 Å"], "sheet_bonds_made": ["Mo–Mo from 3.54 to 2.62 Å", "Mo–Te from 4.46 to 2.90 Å", "Mo–Te from 4.46 to 2.90 Å", "Mo–Mo from 3.54 to 2.64 Å"], "largest_move_of_a_sheet_atom_A": 1.6, "cell_moment_muB": {"r²SCAN+rVV10": 1.0, "HSE06+rVV10": 1.0, "rev-vdW-DF2": 1.0, "RPBE": 1.0}, "highest_filled_and_lowest_empty_level_from_the_upper_vacuum_eV": {"r²SCAN+rVV10": [-4.72, -4.34], "HSE06+rVV10": [-5.05, -4.23]}}, "top_of_the_path": {"height_A": 2.3, "nearest_neighbours_A": {"Mo": [2.44], "Te": [2.45, 2.52, 2.54]}, "guest_hirshfeld_moment_muB": 0.33, "guest_bader_charge_e": -0.6, "sheet_bonds_opened": ["Mo–Te from 2.72 to 3.65 Å"], "largest_move_of_a_sheet_atom_A": 0.71, "cell_moment_muB": {"r²SCAN+rVV10": 1.0, "HSE06+rVV10": 1.0, "rev-vdW-DF2": 1.0, "RPBE": 1.0}, "highest_filled_and_lowest_empty_level_from_the_upper_vacuum_eV": {"r²SCAN+rVV10": [-4.86, -4.59], "HSE06+rVV10": [-5.13, -4.42]}, "energy_of_bending_the_sheet_alone_eV": 2.37}, "path": {"about": "From above to below, in r²SCAN+rVV10, without the finer mesh. Energies count from the landing from above, and the images' include the smearing's entropy.", "steps": [{"minimum_eV": 0.0, "height_A": 2.79, "nearest_neighbours_A": {"Te": [2.48, 2.48, 2.48], "Mo": [2.79]}}, {"hop": "a copy of another by symmetry", "top_eV": 0.3, "images_height_A": [2.79, 2.3, 1.92, 1.44, 0.92, 0.47, 0.44, 0.18, 0.0], "images_eV": [0.0, 0.3, 0.11, -0.26, -1.0, -1.31, -1.16, -1.21, -2.12], "images_cell_moment_muB": [1.0, 1.0, 1.0, 1.0, 1.0, 1.0, 1.0, 1.0, 1.0], "its_dips_relaxed": [{"minimum_eV": -1.33, "height_A": 0.42, "nearest_neighbours_A": {"Mo": [2.41, 2.51, 2.51], "Te": [2.62, 2.62, 2.65, 2.89]}}]}, {"minimum_eV": -2.12, "height_A": -0.0, "nearest_neighbours_A": {"Mo": [2.48, 2.75, 2.83], "Te": [2.59, 2.59, 2.69, 2.69]}}, {"hop": "climbed", "top_eV": 0.3, "images_height_A": [-0.0, -0.18, -0.44, -0.47, -0.92, -1.44, -1.92, -2.3, -2.79], "images_eV": [-2.12, -1.21, -1.16, -1.31, -1.0, -0.26, 0.11, 0.3, 0.0], "images_cell_moment_muB": [1.0, 1.0, 1.0, 1.0, 1.0, 1.0, 1.0, 1.0, 1.0], "its_dips_relaxed": [{"minimum_eV": -1.33, "height_A": -0.42, "nearest_neighbours_A": {"Mo": [2.41, 2.51, 2.51], "Te": [2.62, 2.62, 2.65, 2.89]}}]}, {"minimum_eV": 0.0, "height_A": -2.79, "nearest_neighbours_A": {"Te": [2.48, 2.48, 2.48], "Mo": [2.79]}}]}, "structures": {"about": "Cartesian positions in Å, from r²SCAN+rVV10, of the guest and of 24 of the sheet's atoms about its way.", "cell": [[15.928, 3.065, 0.0], [-10.619, 12.261, 0.0], [0.0, 0.0, 18.0]], "empty": ["Mo 0.00 2.04 0.00", "Te 1.77 1.02 1.80", "Te 1.77 1.02 -1.80", "Te 0.00 4.09 1.80", "Te 0.00 4.09 -1.80", "Mo 3.54 2.04 0.00", "Mo -3.54 -4.09 0.00", "Te -1.77 -5.11 1.80", "Te -1.77 -5.11 -1.80", "Mo -5.31 -1.02 0.00", "Te -3.54 -2.04 1.80", "Te -3.54 -2.04 -1.80", "Te -5.31 1.02 1.80", "Te -5.31 1.02 -1.80", "Mo 0.00 -4.09 0.00", "Mo -1.77 -1.02 0.00", "Te 0.00 -2.04 1.80", "Te 0.00 -2.04 -1.80", "Mo -3.54 2.04 0.00", "Te -1.77 1.02 1.80", "Te -1.77 1.02 -1.80", "Mo 1.77 -1.02 0.00", "Te 3.54 -2.04 1.80", "Te 3.54 -2.04 -1.80"], "landing_from_above": ["Ir -1.78 -1.01 2.90", "Mo 0.05 2.06 0.01", "Te 1.79 1.04 1.83", "Te 1.77 1.02 -1.81", "Te 0.03 4.14 1.77", "Te 0.00 4.08 -1.81", "Mo 3.53 2.04 -0.01", "Mo -3.52 -4.14 0.01", "Te -1.77 -5.14 1.83", "Te -1.76 -5.11 -1.81", "Mo -5.34 -1.02 0.02", "Te -3.73 -2.19 1.91", "Te -3.50 -2.03 -1.71", "Te -5.31 1.02 1.81", "Te -5.29 1.01 -1.79", "Mo -0.03 -4.13 0.03", "Mo -1.80 -1.00 0.12", "Te 0.20 -2.16 1.95", "Te -0.05 -2.01 -1.69", "Mo -3.56 2.07 0.02", "Te -1.75 1.26 1.91", "Te -1.76 0.99 -1.72", "Mo 1.79 -0.97 0.03", "Te 3.58 -2.03 1.79", "Te 3.51 -2.03 -1.80"], "deepest_minimum": ["Ir -2.89 -0.42 0.00", "Mo 0.11 2.19 0.00", "Te 1.78 1.05 1.81", "Te 1.78 1.05 -1.81", "Te 0.01 4.18 1.82", "Te 0.01 4.18 -1.82", "Mo 3.52 2.07 0.00", "Mo -3.85 -4.19 0.00", "Te -1.73 -4.97 1.69", "Te -1.73 -4.97 -1.69", "Mo -5.55 -1.14 0.00", "Te -3.79 -2.12 1.87", "Te -3.79 -2.13 -1.87", "Te -5.28 1.03 1.73", "Te -5.28 1.03 -1.73", "Mo 0.40 -4.15 0.00", "Mo -1.76 -2.62 0.00", "Te 0.15 -2.06 1.82", "Te 0.15 -2.06 -1.82", "Mo -3.53 2.34 0.00", "Te -1.74 1.13 1.72", "Te -1.74 1.13 -1.72", "Mo 1.88 -0.98 0.00", "Te 3.59 -2.06 1.80", "Te 3.59 -2.06 -1.80"], "top_of_the_path": ["Ir -1.83 -0.81 2.44", "Mo 0.10 2.15 0.11", "Te 1.82 1.04 1.86", "Te 1.72 1.03 -1.75", "Te 0.08 4.26 1.82", "Te 0.00 4.08 -1.79", "Mo 3.54 2.02 -0.01", "Mo -3.59 -4.14 -0.04", "Te -1.78 -5.12 1.75", "Te -1.76 -5.09 -1.83", "Mo -5.31 -1.04 0.04", "Te -3.82 -2.29 1.94", "Te -3.59 -2.08 -1.83", "Te -5.33 1.00 1.86", "Te -5.24 1.01 -1.74", "Mo 0.01 -4.08 -0.01", "Mo -1.83 -1.36 0.06", "Te 0.25 -2.18 2.01", "Te 0.01 -2.05 -1.79", "Mo -3.59 2.12 0.13", "Te -1.71 1.62 2.16", "Te -1.76 0.91 -1.47", "Mo 1.76 -1.00 0.05", "Te 3.60 -2.04 1.77", "Te 3.51 -2.01 -1.79"]}, "run_times": ["relaxation with r²SCAN+rVV10 in our DFT code (3 atoms): 9 s on 8 vCPUs (AMD EPYC).", "starting structures, relaxed by the learned potential PET-MAD-S 1.6 (63 atoms): 33 s on 4 vCPUs (AMD EPYC).", "r²SCAN+rVV10 relaxations in our DFT code, with searches for lower electronic states, 10 runs (63 to 64 atoms): 117 to 1,870 s each on 16 vCPUs (AMD EPYC).", "a search for resting places and paths, by the learned potential PET-MAD-S 1.6 (64 atoms): 905 s on 8 vCPUs (AMD EPYC).", "r²SCAN+rVV10 climbing elastic band in our DFT code, with a search for lower electronic states at its top, 2 runs (64 atoms): 2,199 to 3,884 s each on 16 vCPUs (AMD EPYC, Intel Xeon).", "single points in our DFT code, with searches for lower electronic states, by r²SCAN+rVV10, rev-vdW-DF2, RPBE, 5 runs (1 to 64 atoms): 139 to 2,402 s each on 16 vCPUs (AMD EPYC).", "HSE06+rVV10 single point in our DFT code, started from r²SCAN+rVV10's, with searches for lower electronic states, 5 runs (1 to 64 atoms): 32 to 320 s each on one H200.", "single points in our DFT code, with searches for lower electronic states, by r²SCAN+rVV10 (63 atoms): 437 s on 16 vCPUs (AMD EPYC).", "r²SCAN+rVV10 relaxation of the solid metal in our DFT code (1 atoms): 9 s on 8 vCPUs (AMD EPYC)."]}